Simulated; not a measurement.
{"formula": "ScMgCo4", "space_group": "F-43m", "property": "electric field gradients and quadrupole couplings", "method": {"name": "r²SCAN", "program": "dft", "known_error": "In our tests on 74 crystals, none a known magnet or with a U, 83 quadrupole couplings lay typically 10% from the measured ones, but small ones can be far off, and in four salts with nearly degenerate d orbitals Fe's Mössbauer splittings were mostly 1.6 to 3 times too large."}, "notes": ["The gradients are for atoms at rest. Vzz is the tensor's principal value of largest size. A coupling is the size of eQVzz/h, for the isotope's tabulated quadrupole moment Q (Stone, IAEA, INDC(NDS)-0833, 2021).", "The gradients are those of the magnetic state, whose order, uneven filling of the orbitals or slight distortion can give a site a gradient or an asymmetry that the structure's symmetry forbids. Where it makes a site's atoms differ, the largest is given. An NQR line leaves out the hyperfine field of that order, which would split it.", "The remaining notes are on the crystal's structure and ground state.", "r²SCAN can give a metal moments that are too large, or that the real one lacks, and can choose the wrong order."], "structure": {"cell": {"a": 6.86}, "sites": [["Sc", "4a", 0, 0, 0], ["Mg", "4c", 0.25, 0.25, 0.25], ["Co", "16e", 0.6252, 0.6252, 0.6252]], "relaxed_in": "r²SCAN", "starting_structure": "a calculated one from the Open Quantum Materials Database"}, "values": {"sites": {"Sc": {"Vzz_1e21_V_per_m2": 0.0}, "Mg": {"Vzz_1e21_V_per_m2": 0.0}, "Co": {"Vzz_1e21_V_per_m2": -3.19, "asymmetry": 0.0, "Vzz_axis": "along ⟨111⟩", "isotope": "59Co", "quadrupole_coupling_size_MHz": 32.4, "highest_NQR_line_MHz": 6.94}}}, "ground_state": {"method": "r²SCAN", "program": "dft", "energy_above_hull_meV_per_atom": 0, "magnetic_order": "ferromagnetic"}, "notes_on_the_results": {"notes": ["Among the atoms of Co, Vzz lies along 4 different directions.", "By Löwdin's projections, Co's d orbitals hold 7.82 electrons, and dxy + dx²−y² − (dxz + dyz)/2 − dz² is +0.14, with z along the axis of Vzz. These counts move charge from anions to cations, so they compare only between sites with like neighbours, and to about 0.03 electron. A positive imbalance makes Vzz more positive, but uneven p orbitals, which aren't counted, often outweigh it."]}, "run_times": {"this_property": ["r²SCAN single point with electric field gradients (6 atoms, 17×17×17 k-mesh, spin-polarised): 29 s on 16 vCPUs (AMD EPYC).", "r²SCAN single point with electric field gradients (6 atoms, 13×13×13 k-mesh, spin-polarised): 52 s on 4 vCPUs (AMD EPYC).", "r²SCAN single point (6 atoms, 10×10×10 k-mesh, spin-polarised): 31 s on 4 vCPUs (AMD EPYC).", "Together these used 13 vCPU-minutes."]}}